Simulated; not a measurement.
{"title": "an adsorbed TiBr₃ taking Br from the terrace, and leaving as TiBr₄, on Ti(0001) with 1 Br on the cell's terrace", "sort": "a metal adatom's uptake of a ligand, and its desorption", "process": "chemical etching, by neutral molecules or atoms in a vacuum, with no ions, light or solvent", "equation": "*TiBr₃ + *Br → TiBr₄(g)", "notation": "A star marks an atom or group that is bound to the metal, and (g) one molecule in the gas. The adatom is written with every ligand that touches it, whether or not that also touches the terrace.", "surface": "Ti(0001), with one Ti adatom as *TiBr₃, and 1 further Br on the terrace in each cell (0.8 per nm²). A learned potential relaxed 240 arrangements, and DFT 3 of the lowest that have just those ligands on the adatom, a further Br near it and a whole terrace. The lowest that kept those ligands and the terrace in DFT is used, and another form may be lower.", "series": [{"series": "A metal's adatom takes a ligand from the terrace and desorbs (the element that it takes: Br; the atoms of that element that it already has: 3; its other ligands, which are O atoms: 0; the atoms of that element on the cell's terrace: 1)", "what_changes": "the metal and its face", "here": "Ti on Ti(0001)"}, {"series": "A metal's adatom takes a ligand from the terrace and desorbs (the metal and its face: Ti on Ti(0001); the atoms of that element that it already has: 3; its other ligands, which are O atoms: 0; the atoms of that element on the cell's terrace: 1)", "what_changes": "the element that it takes", "here": "Br"}, {"series": "A metal's adatom takes a ligand from the terrace and desorbs (the metal and its face: Ti on Ti(0001); the element that it takes: Br; its other ligands, which are O atoms: 0; the atoms of that element on the cell's terrace: 1)", "what_changes": "the atoms of that element that it already has", "here": 3}, {"series": "A metal's adatom takes a ligand from the terrace and desorbs (the metal and its face: Ti on Ti(0001); the element that it takes: Br; the atoms of that element that it already has: 3; its other ligands, which are O atoms: 0)", "what_changes": "the atoms of that element on the cell's terrace", "here": 1}], "method": {"slab": "The slab was cut from the bulk crystal, with 4 atomic layers. The lowest 2 are held at the bulk's places. For this record DFT relaxed all but the 32 held atoms of the slab's 69 (Ti₆₅Br₄), in a periodic cell of 11.71 by 11.71 Å at 120° (1.19 nm²) that is 22.5 Å high.", "dft": "Plane-wave PAW DFT, with a cutoff of 510 eV (around which the plane waves fade out), a 3×3 mesh of k-points centred on Γ, Gaussian smearing of 0.2 eV and a dipole correction. Each gas is one molecule in a box, at the same cutoff. Structures were converged on r²SCAN+rVV10's own forces, to 0.03 eV/Å unless a doubt says otherwise, by our optimiser, in which a learned potential only chooses the next point. Each energy is then a single point with a search for lower electronic states, magnetic ones included. That search keeps the metal's magnetic order.", "search": "Paths were searched with the potential PET-MAD (PET-MAD-S 1.6, learned from r²SCAN without spin), with D3(BJ) added. From 2 choices of reacting atoms it relaxed 240 poses with the bonds half made, tried to climb from 0 of them to saddles, and drove the bonds from 78 other starts, and found 0 paths. The choices were of these sorts: with Br pulled along the terrace; with Br pulled off the terrace. A path, or another reaction altogether, may exist. Beside those counts, a second search from 20 new starts, with another learned potential, offered DFT no further path."}, "known_errors": ["This sort of step hasn't been checked against measurements. In a related check of 14 measured bonds of H, O, Cl and I atoms to metals, r²SCAN+rVV10 overbound by a mean 12% (28% in the four with a halogen), where RPBE erred by 5%.", "In 25 such steps whose site and path were searched again, from other seeds and harder, the barrier moved by a mean 0.09 eV (16%). It fell by 0.1 to 0.2 eV in four, and rose by 0.1 to 0.5 eV in six. ", "Energies are electronic ones, extrapolated to no smearing, with no zero-point, thermal or entropy terms and no spin–orbit coupling. They hold for this slab and coverage, and the slab's size wasn't varied for this case.", "The adatom stands for one that a step edge, an ion or earlier etching has supplied, and the cost of making it isn't included. Real metals often etch through a thicker reacted layer, or as dimers and trimers, which weren't calculated."], "reacting_bonds": {"mechanism_searched": "The adatom binds one more Br, which may also stay bound to the terrace. The path ends at the adsorbed TiBr₄, if that has a minimum, and the desorption is then given only as an energy.", "bonds_to_form": ["Ti65–Br69"], "bonds_free_to_break_or_stay": ["Ti59–Br69", "Ti60–Br69", "Ti64–Br69"]}, "outcome": "No path for this step was found, so the barrier is unknown. The search ended thus: “The search with the potential found no path.” The product is the lowest that a separate search with the potential found, relaxed by DFT.", "values": [{"quantity": "barrier", "definition": "No path was found.", "eV": null}, {"quantity": "reaction energy", "definition": "The energy of the products apart less that of the surface before the step. It's negative where the step releases energy.", "eV": null, "withheld_because": ["The surface before the step isn't as it's described, since the adatom gained or lost a ligand as it was relaxed again."]}], "notes": ["The path was built on another form of the surface, to which the potential relaxed it. In DFT that lies 0.12 eV below the prepared one, whose place it takes as the reference.", "rev-vdW-DF2's values are less sure, since the program warned of the surface before the step and the surface after the step (unconfirmed state).", "In rev-vdW-DF2 the atoms' moments differ much from r²SCAN+rVV10's in the surface before the step and the surface after the step.", "In RPBE the atoms' moments differ much from r²SCAN+rVV10's in the surface before the step and the surface after the step."], "states": {"about": "All of these are r²SCAN+rVV10's, unless a key names another method. An atom's number is its place in the cell, and a bonded neighbour is any atom within about 1.3 times the sum of the covalent radii, which at a saddle can be a mere contact. Bader's charges are left out where their basins were doubtful, and on a slab with covalent bonds between like atoms, where their signs can mislead. Löwdin's are on another scale, and are too positive by the electrons that their orbitals miss, as their mean shows. Atoms' moments are Hirshfeld's. Where a molecule has no bound empty level, its LUMO is a state of its box. A d band's centre is taken from 10 eV below the Fermi level to 5 eV above. The dipole is the whole cell's, and is positive where its positive end is on top.", "in_order": [{"state": "the surface before the step", "is": "a minimum", "lengths_Å": {"Ti65–Br69": 4.51, "Ti59–Br69": 2.74, "Ti60–Br69": 2.63, "Ti64–Br69": 2.6}, "bonded_neighbours_Å": {"Ti59": "Br69 2.74, Br66 2.85, 10 Ti at 2.80 to 3.12", "Ti60": "Br69 2.63, 9 Ti at 2.77 to 3.04", "Ti64": "Br69 2.60, 9 Ti at 2.76 to 3.05", "Ti65": "Ti54 2.34, Ti55 3.02, Ti59 3.12, Ti50 3.21, Br66 2.56, Br67 2.69", "Br69": "Ti64 2.60, Ti60 2.63, Ti59 2.74"}, "loewdin_charges_e": {"Ti59": 0.35, "Ti60": 0.25, "Ti64": 0.28, "Ti65": 0.46, "Br69": -0.29, "mean of all atoms": 0.16}, "moments_muB": {"cell": 7.48, "Ti59": -0.93, "Ti60": -1.04, "Ti64": -0.96, "Ti65": 0.98, "Br69": -0.13}, "work_function_eV": 3.73, "d_band_centres_from_the_fermi_level_eV": {"Ti59": 0.93, "Ti60": 0.93, "Ti64": 0.89, "Ti65": 0.88}, "cell's_moment_by_method_muB": {"r²SCAN+rVV10": 7.5, "rev-vdW-DF2": 10.1, "RPBE": 7.8}, "dipole_e_Å": 0.24}, {"state": "the surface after the step", "is": "a minimum", "bonded_neighbours_Å": {"Ti59": "9 Ti at 2.77 to 2.93", "Ti60": "9 Ti at 2.77 to 2.93", "Ti64": "9 Ti at 2.77 to 2.93"}, "loewdin_charges_e": {"Ti59": 0.2, "Ti60": 0.2, "Ti64": 0.2, "mean of all atoms": 0.18}, "moments_muB": {"cell": 0.58, "Ti59": -1.5, "Ti60": -1.5, "Ti64": -1.5}, "work_function_eV": 4.06, "cell's_moment_by_method_muB": {"r²SCAN+rVV10": 0.6, "rev-vdW-DF2": 13.9, "RPBE": 1.9}, "dipole_e_Å": 0.01}, {"state": "the leaving gas", "is": "a molecule of TiBr₄", "lengths_Å": {"Ti65–Br69": 2.32}, "bonded_neighbours_Å": {"Ti65": "Br67 2.32, Br66 2.32, Br68 2.32, Br69 2.32", "Br69": "Ti65 2.32"}, "bader_charges_e": {"Ti65": 1.87, "Br69": -0.47}, "loewdin_charges_e": {"Ti65": 1.0, "Br69": -0.21, "mean of all atoms": 0.03}, "homo_lumo_gap_eV": {"r²SCAN+rVV10": 3.4}}]}, "structures": {"about": "Positions in Å of the reacting groups and the atoms that hold them, with the vacuum along +z. The minima and saddles are r²SCAN+rVV10's. The slab is periodic in its plane, so two bonded atoms may be printed a cell apart.", "the surface before the step": "Ti49 1.48 0.93 13.05; Ti50 0.05 3.33 13.00; Ti51 -1.44 5.91 13.02; Ti52 2.98 -1.74 12.95; Ti53 4.35 0.95 13.07; Ti54 2.87 3.38 12.49; Ti55 1.55 5.86 12.98; Ti58 5.74 3.41 13.14; Ti59 4.34 5.86 13.23; Ti60 2.89 8.44 12.95; Ti64 5.90 8.48 13.03; Ti65 2.69 3.73 14.79; Br66 5.05 4.37 15.56; Br67 0.29 4.90 15.18; Br68 2.90 -0.16 15.06; Br69 4.38 7.91 15.05", "the surface after the step": "Ti49 1.46 0.85 12.97; Ti50 0.00 3.38 12.97; Ti51 -1.46 5.92 12.97; Ti52 8.78 8.45 12.97; Ti53 4.39 0.84 12.97; Ti54 2.93 3.38 12.97; Ti55 1.46 5.92 12.97; Ti58 5.86 3.38 12.97; Ti59 4.39 5.92 12.97; Ti60 2.93 8.45 12.97; Ti64 5.86 8.45 12.97"}, "notes_on_the_results": {"doubts": ["This slab's lowest state is magnetic in r²SCAN+rVV10, and more weakly so in RPBE, which wasn't checked against a measurement."]}, "run_times": ["search for an adatom's site with the learned potential PET-MAD and D3(BJ), 2 runs (69 atoms): 717 to 837 s each on 16 vCPUs (AMD EPYC).", "r²SCAN+rVV10 relaxation, with the learned potential PET-MAD choosing the steps, 9 runs (64 to 69 atoms): 345 to 2,017 s each on 32 vCPUs (AMD EPYC, Intel Xeon).", "r²SCAN+rVV10 single point, with a search for lower electronic states, 9 runs (64 to 69 atoms): 242 to 757 s each on 32 vCPUs (AMD EPYC, AMD EPYC 9755, Intel Xeon).", "r²SCAN+rVV10 relaxations of a molecule in the DFT code, from several shapes and spins (5 atoms): 189 s on 8 vCPUs (Intel Xeon).", "search for the step's paths with the learned potential PET-MAD and D3(BJ), 2 runs (69 atoms): 3,585 to 3,693 s each on 16 vCPUs (AMD EPYC, Intel Xeon).", "starts for a second search with the learned potential PET-MAD and D3(BJ), 2 runs (69 atoms): 250 to 299 s each on 8 vCPUs (AMD EPYC, Intel Xeon).", "searches for saddles and their ends with a learned potential, and not DFT, 2 runs (69 atoms): 18 to 21 s each on one shared H100.", "search for the lowest product with the learned potential PET-MAD and D3(BJ) (69 atoms): 99 s on 16 vCPUs (AMD EPYC).", "r²SCAN+rVV10 relaxation of a molecule in the DFT code, with the learned potential PET-MAD choosing the steps, 2 runs (5 atoms): 26 s each on 8 vCPUs (Intel Xeon).", "r²SCAN+rVV10 single point of a molecule in the DFT code, with a search for lower electronic states, 2 runs (5 atoms): 27 to 48 s each on 8 vCPUs (AMD EPYC, Intel Xeon).", "rev-vdW-DF2 single point of a molecule in the DFT code, with a search for lower electronic states (5 atoms): 16 s on 8 vCPUs (AMD EPYC).", "RPBE single point of a molecule in the DFT code, with a search for lower electronic states (5 atoms): 8 s on 8 vCPUs (AMD EPYC).", "rev-vdW-DF2 single point, with a search for lower electronic states, 3 runs (64 to 69 atoms): 485 to 1,935 s each on 32 vCPUs (AMD EPYC, Intel Xeon).", "RPBE single point, with a search for lower electronic states, 3 runs (64 to 69 atoms): 207 to 505 s each on 32 vCPUs (AMD EPYC, AMD EPYC 9755).", "r²SCAN+rVV10 force constants by finite differences in the DFT code, 2 runs (64 to 69 atoms): 1,837 to 2,356 s each on 32 vCPUs (Intel Xeon).", "r²SCAN+rVV10 force constants by finite differences in the DFT code (5 atoms): 74 s on 8 vCPUs (AMD EPYC)."]}